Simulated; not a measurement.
{"formula": "Mg2Ga2Se2S3", "space_group": "P-3m1", "property": "infrared spectrum", "method": {"name": "r²SCAN+rVV10, from the harmonic vibrations at Γ and the Born charges, with the response to a field in r²SCAN", "program": "dft", "known_error": "In our tests of r²SCAN on 200 measured infrared and Raman lines of 41 crystals, half of the frequencies were within 1.6% and nine in ten within 7%, soft ones worst, but no intensity was compared with a measurement."}, "notes": ["By symmetry, the optical modes are 4A1g + 4Eg, seen in Raman spectra alone; and 4A2u + 4Eu, seen in infrared spectra alone.", "Only a few kinds of bond are examined in naming a mode's motion, so it may also stretch others.", "The lines are at their harmonic, transverse frequencies. Stability away from Γ wasn't calculated. Intensities are areas, averaged over directions and for a mole of the formula as it's written. A relative one has the largest as 100, and is null where symmetry forbids the line. Brackets give the direction of the field that is absorbed. Only the main shares of the kinetic energy are given.", "The remaining notes are on the crystal's structure and ground state.", "The gap in r²SCAN+rVV10 is typically 20 to 30% too narrow, by our tests."], "values": {"infrared_active_lines": 8, "strongest_line_cm-1": 263, "its_intensity_km_per_mol": 1419, "total_intensity_km_per_mol": 3177, "highest_polar_longitudinal_frequency_cm-1": 462, "lines": [{"frequency_cm-1": 34, "symmetry": "Eg", "relative_intensity": null, "raman_active": true, "kinetic_energy": "Se 50%, Ga 47%"}, {"frequency_cm-1": 56, "symmetry": "Eu (⊥ c)", "relative_intensity": 0, "raman_active": false, "kinetic_energy": "S 41%, Mg 26%, Se 17%"}, {"frequency_cm-1": 76, "symmetry": "A1g", "relative_intensity": null, "raman_active": true, "kinetic_energy": "Se 51%, Ga 35%"}, {"frequency_cm-1": 99, "symmetry": "Eg", "relative_intensity": null, "raman_active": true, "kinetic_energy": "S 62%, Mg 36%"}, {"frequency_cm-1": 158, "symmetry": "Eu (⊥ c)", "relative_intensity": 11, "raman_active": false, "kinetic_energy": "S 98%", "motion": "stretches Mg–S"}, {"frequency_cm-1": 167, "symmetry": "A2u (∥ c)", "relative_intensity": 0, "raman_active": false, "kinetic_energy": "Se 40%, S 31%, Mg 29%"}, {"frequency_cm-1": 207, "symmetry": "Eu (⊥ c)", "relative_intensity": 44, "raman_active": false, "kinetic_energy": "Ga 52%, Se 48%", "motion": "stretches Ga–Se"}, {"frequency_cm-1": 207, "symmetry": "Eg", "relative_intensity": null, "raman_active": true, "kinetic_energy": "Ga 52%, Se 48%", "motion": "stretches Ga–Se"}, {"frequency_cm-1": 226, "symmetry": "A1g", "relative_intensity": null, "raman_active": true, "kinetic_energy": "Se 47%, Ga 25%, S 19%"}, {"frequency_cm-1": 249, "symmetry": "A2u (∥ c)", "relative_intensity": 4, "raman_active": false, "kinetic_energy": "Ga 40%, S 35%, Se 23%"}, {"frequency_cm-1": 263, "symmetry": "Eu (⊥ c)", "relative_intensity": 100, "raman_active": false, "kinetic_energy": "Mg 60%, S 39%", "motion": "stretches Mg–S"}, {"frequency_cm-1": 265, "symmetry": "Eg", "relative_intensity": null, "raman_active": true, "kinetic_energy": "Mg 64%, S 36%", "motion": "stretches Mg–S"}, {"frequency_cm-1": 329, "symmetry": "A2u (∥ c)", "relative_intensity": 40, "raman_active": false, "kinetic_energy": "Mg 58%, S 38%", "motion": "stretches Mg–S"}, {"frequency_cm-1": 332, "symmetry": "A1g", "relative_intensity": null, "raman_active": true, "kinetic_energy": "Mg 82%, Ga 17%", "motion": "stretches Mg–S"}, {"frequency_cm-1": 435, "symmetry": "A2u (∥ c)", "relative_intensity": 24, "raman_active": false, "kinetic_energy": "S 73%, Ga 26%", "motion": "stretches Ga–S"}, {"frequency_cm-1": 462, "symmetry": "A1g", "relative_intensity": null, "raman_active": true, "kinetic_energy": "S 69%, Ga 23%", "motion": "stretches Ga–S"}]}, "structure": {"cell": {"a": 3.777, "c": 15.534}, "sites": [["Mg", "2d", "1/3", "2/3", 0.0964], ["Ga", "2d", "1/3", "2/3", 0.6789], ["Se", "2d", "1/3", "2/3", 0.3934], ["S", "1a", 0, 0, 0], ["S", "2d", "1/3", "2/3", 0.8193]], "relaxed_in": "r²SCAN+rVV10", "starting_structure": "a calculated one, made by putting other elements into a structure from the Materials Project or the Crystallography Open Database and relaxing it with the learned potential PET-OMat"}, "ground_state": {"method": "r²SCAN+rVV10", "program": "dft", "energy_above_hull_meV_per_atom": 2, "magnetic_order": "none"}, "notes_on_the_results": {"notes": ["The Born charges, as means over directions and each element's atoms, are 2.28 for Mg, 2.48 for Ga, −1.78 for Se and −1.99 for S. A line's dipole needn't follow from the mean Born charges, since their principal values run from −2.28 to −0.78 for Se and from −2.48 to −1.54 for S."]}, "run_times": {"this_property": ["r²SCAN+rVV10 finite-difference Γ-point phonons with their ground state (9 atoms, 98 k-points): 24 s on 16 vCPUs (Intel Xeon).", "r²SCAN DFPT permittivity and Born charges with their ground state (9 atoms, 98 k-points, 363-point k-mesh for the density and further k-points of its own for the field's response): 1.9 min on 4 vCPUs (Intel Xeon 6975P-C).", "Together these used 14 vCPU-minutes."]}}